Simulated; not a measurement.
{"formula": "Ba5Sr6Ca", "space_group": "Immm", "property": "Bader charges", "method": {"name": "r²SCAN, with Bader's analysis of the density", "program": "our DFT code", "known_error": "In our tests on over 100 crystals, our DFT code's and VASP's mean charges of an element differed by 0.01 e in the median, and by about 0.3 e at most, in perchlorates, where our DFT code's match a calculation with all the electrons."}, "notes": ["Sites are numbered by element in the order of the structure's list, and are given only where an element's atoms differ by 0.05 e or more.", "A Bader charge is not an oxidation state: in a salt it's usually smaller, and in an alloy it also counts how the atoms share the space.", "Our own script averages the atoms' charges, and gives any maximum of the density on a bond between two like atoms of a non-metal or metalloid to those atoms."], "caution": "Some of these results are doubtful; see the notes after them.", "structure": {"cell": {"a": 4.916, "b": 13.941, "c": 20.859}, "sites": [["Ba", "2a", 0, 0, 0], ["Ba", "4i", 0, 0, 0.3426], ["Ba", "4j", 0.5, 0, 0.1706], ["Sr", "4h", 0, 0.2368, 0.5], ["Sr", "8l", 0, 0.2519, 0.1663], ["Ca", "2d", 0.5, 0, 0.5]], "relaxed_in": "r²SCAN", "starting_structure": "a calculated one from the Alexandria database"}, "values": {"mean_charges_e": null}, "ground_state": {"method": "r²SCAN", "program": "our DFT code", "energy_above_hull_meV_per_atom": 9, "magnetic_order": "ferromagnetic", "kind_of_order_is_decided_in_this_method": false}, "notes_on_the_results": {"notes": ["A run for this analysis departs from the ground state's: a moment differs by 0.50 μB. So one of the two isn't converged, or they are in different states. For that reason its figures, which follow, don't count as the crystal's values.", "Bader charges, in e, as each element's mean: Ba +0.29, Sr −0.04 and Ca −1.20.", "Where an element's atoms differ, their charges by site are: Ba1 +0.31, Ba2 +0.37, Ba3 +0.20, Sr1 +0.17 and Sr2 −0.15.", "The atoms' regions have mean volumes, in Å³, of: Ba 56.0, Sr 59.6 and Ca 77.1.", "The remaining notes are on the crystal's structure and ground state.", "The crystal's relaxation moved far from the starting structure.", "The magnetic order is undecided, since no order with opposed spins was tried. DFT often gives a metal weak moments that the real one lacks, so this one's may not be real."]}, "run_times": {"this_property": ["Our DFT code, r²SCAN single point with Bader charges, 2 runs (12 atoms, 144 k-points, spin-polarised): 2.8 to 3.0 min each on 16 vCPUs (AMD EPYC)."]}}